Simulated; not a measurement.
{"formula": "Ca2ScSbO6", "space_group": "P2_1/c", "property": "point defect", "of": {"defect": "Sc on Ca's site"}, "method": {"name": "DD-RSH-CAM supercell at one k-point, with the atoms held where r²SCAN left them after a search in PBEsol, and corrected for its size", "program": "Our DFT code for the hybrid's energies, with VASP 6.6.1 for the search and the defect's orbitals, our DFT code for the band gap and the permittivities, and pydefect 0.10.1 for the correction", "known_error": "This sort of defect wasn't checked systematically, but donors' levels deeper than 0.1 eV were 0.4 eV from measured ones on average, and anion vacancies' 0.2 eV. Those checks against measurement, and any on this hybrid's levels in the notes, took its energies from VASP, and weren't repeated with our DFT code's, which are used here."}, "notes": ["Charges from +1 to −1 were calculated, in a supercell of 80 atoms whose images lie 11.0 Å apart. There, at one mean-value k-point, away from Γ, VASP relaxed eleven defect structures with PBEsol, and then, with r²SCAN, the best at each charge that the defect held. A relaxation stops, often at its first step in the second functional, once it is predicted to gain under 4 meV more in the first or 8 meV in the second, and that gain is counted. One that runs out of steps may have up to 50 meV left. The size correction (after Kumagai and Oba) uses a static permittivity of 16 to 21 by axis.", "Where Sc has a partly filled d or f shell, its levels are less sure, since its structures and spins come from semilocal functionals, and a hybrid too can misplace such a shell.", "Only the nearest neighbours are listed, so longer bonds may be left out.", "In our tests on nine oxides of Zn, Cd or main-group metals, DD-RSH-CAM's gap was always wider than the measured one, by 0.7 eV on average. So this gap may be too wide, and levels may lie nearer one edge or both than is given.", "The remaining notes are on the crystal's structure and ground state.", "The gap in r²SCAN is typically 20 to 30% too narrow, by our tests."], "caution": "Some of these results are doubtful; see the notes after them.", "structure": {"cell": {"a": 5.49, "b": 5.643, "c": 9.582, "beta": 124.96}, "sites": [["Ca", "4e", 0.2624, 0.05, 0.7497], ["Sc", "2a", 0, 0, 0], ["Sb", "2d", 0.5, 0, 0.5], ["O", "4e", 0.1615, 0.0329, 0.2574], ["O", "4e", 0.2583, 0.6974, 0.049], ["O", "4e", 0.3582, 0.211, 0.0519]], "relaxed_in": "r²SCAN", "starting_structure": "a calculated one from the Materials Project"}, "values": {"host_band_gap_eV": 7.49, "stable_charges": [1, -1], "transition_levels": [{"charges": "+1/-1", "above_valence_band_eV": 5.93, "below_conduction_band_eV": 1.56}]}, "ground_state": {"method": "r²SCAN", "program": "our DFT code", "energy_above_hull_meV_per_atom": 0, "magnetic_order": "none"}, "notes_on_the_results": {"notes": ["VASP then ran DD-RSH-CAM on four of the defect's structures and on the perfect cell, with the atoms held. Those are the states that were stable in r²SCAN or might become so, with any other spin that lay lowest in PBEsol but that neither of the two could hold, and the hybrid hasn't tested any other charge. The valence-band top is the perfect cell's highest level, moved by r²SCAN's step from its k-point to the true top, and the gap of 7.5 eV is DD-RSH-CAM's by our DFT code. These values leave out spin–orbit coupling, which hardly changes the ground state's gap. DD-RSH-CAM's share of exact exchange falls from 100% at short range to 26% at long range, which is the inverse of the crystal's electronic permittivity, and is half way between at 0.3 Å. Our DFT code then ran each of VASP's DD-RSH-CAM supercells again, with its own PAW files, starting from VASP's spins, and sought no other spin. The hybrid's energies and forces, the potentials for its size corrections and the perfect cell's levels are all our DFT code's. VASP's runs give only the shapes and heights of the defect's orbitals, which decide whether a state counts, and the atoms' shares of the spin.", "As the Fermi level rises through the gap, the defect's charge goes from +1 to −1. (+1/−1) lies 5.93 eV above the valence-band top and 1.56 eV below the conduction-band bottom. It takes more than one electron at once (negative U), and there the charge 0 lies 0.56 eV higher.", "Counting from the valence-band top, the study from r²SCAN's energies, in HSE06's gap of 5.8 eV, has (+1/−1) at 4.76 eV. That puts (+1/−1) 1.02 eV below HSE06's conduction-band bottom.", "At a charge of +1, it has 8 O at 2.17 to 2.81 Å, where Ca had 8 O at 2.34 to 2.78 Å. At a charge of −1, it has 6 O at 1.96 to 2.43 Å, where Ca had 8 O at 2.34 to 2.78 Å (of which 2 O are now 3.07 Å away), and lies 0.3 Å off the site, and one O atom has moved 0.7 Å towards the defect's site.", "At a charge of −1, DD-RSH-CAM leaves a force of 1.1 eV/Å, net of any in the perfect cell, on an atom, so that state might gain up to some tenths of an eV by relaxing."]}, "run_times": {"this_property": ["Our DFT code, r²SCAN DFPT permittivity and Born charges with their ground state (20 atoms, 36 k-points, further k-points of its own for the field's response): 17 s on 16 vCPUs (AMD EPYC).", "Our DFT code, RPA@r²SCAN dielectric matrix at one q-point with its ground state (20 atoms, 2 k-points, 1,015 empty bands, 150 eV screening cutoff): 20 s on 16 vCPUs (AMD EPYC).", "Our DFT code, DD-RSH-CAM single point (20 atoms, 24 k-points): 61 s on 16 vCPUs (AMD EPYC).", "Our DFT code, DD-RSH-CAM's screened stand-in single point with band energies (20 atoms, 24 k-points, bands at 1 k-point): 73 s on 16 vCPUs (AMD EPYC).", "Our DFT code, r²SCAN single point (20 atoms, 36 k-points): 13 s on 4 vCPUs (AMD EPYC).", "Our DFT code, HSE06 single point with band energies (20 atoms, 24 k-points, bands at 1 k-point): 56 s on 16 vCPUs (AMD EPYC).", "Our DFT code, r²SCAN single point with band energies (20 atoms, 72 k-points, bands at 4 k-points): 20 s on 4 vCPUs (AMD EPYC).", "Our DFT code, r²SCAN DFPT Γ-point phonons, permittivity and Born charges with their ground state (20 atoms, 36 k-points, further k-points of its own for the field's response): 42 s on 16 vCPUs (AMD EPYC).", "pydefect, finite-size charge corrections, 22 runs: 2 to 3 s each on 4 vCPUs, summing to 50 s.", "Our DFT code, DD-RSH-CAM single point of a supercell, 5 runs (80 atoms, 1 k-point): from 5.9 min to 20 min (spin-polarised) on 4 vCPUs (Intel Xeon), summing to 66 min.", "Its runs, timed or not, include those on the perfect crystal, and the semilocal search for the defect's structures."]}}